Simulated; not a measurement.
{"formula": "CuAlSiSe4", "space_group": "I-4", "property": "Seebeck coefficient against doping and temperature", "of": {"carriers": "electrons"}, "method": {"name": "Boltzmann equation at a constant relaxation time, on r²SCAN's bands with spin–orbit coupling", "program": "The DFT code and BoltzTraP2 26.3.1", "known_error": "In our only tests with gaps over 1 eV in r²SCAN, on three oxides and TiCoSb, whose gaps reach 2.2 eV, it fell short of all 14 measured coefficients, typically by a third."}, "notes": ["BoltzTraP2 interpolated the bands from 385 k-points that symmetry leaves distinct, and misses further points near the edges by about 1 meV.", "Each mass is that of one parabolic band with as many electrons and the same conductivity or Seebeck coefficient.", "The values without an axis are for grains of all orientations side by side.", "While one sign of carrier conducts, the coefficient depends on how the relaxation time changes with energy, and not on its length. The second set of values has scattering in proportion to the density of states, which in doped crystals missed measurements by more, nearly always falling short, and sometimes had the wrong sign.", "Doping only moves the Fermi level in the static crystal's bands, which is crude at 10²¹ per cm³. Phonon drag and polarons are left out, and whether the crystal can be so doped or so heated isn't calculated.", "The remaining notes are on the crystal's structure and ground state.", "r²SCAN puts Cu's and Ag's filled d levels too high, so such a compound's gap is typically 0.6 to 1.1 eV too narrow, and can close."], "caution": "Some of these results are doubtful; see the notes after them.", "values": {"net_doping_per_cm3": [1e+18, 1e+19, 1e+20, 1e+21], "seebeck_coefficient_microvolt_per_K": {"300 K": [-563, -365, -172, -55], "600 K": [-650, -452, -258, -107], "900 K": [-712, -514, -318, -148]}, "seebeck_coefficient_with_scattering_by_density_of_states_microvolt_per_K": {"300 K": [-534, -337, -145, -4], "600 K": [-594, -396, -199, -27], "900 K": [-638, -439, -242, -65]}, "seebeck_coefficient_by_axis_microvolt_per_K": {"a": {"300 K": [-585, -386, -189, -62], "600 K": [-670, -472, -276, -120], "900 K": [-731, -533, -337, -163]}, "c": {"300 K": [-544, -346, -155, -45], "600 K": [-626, -428, -235, -82], "900 K": [-681, -483, -287, -115]}}, "conductivity_over_relaxation_time_1e18_per_ohm_m_s": {"300 K": [0.03, 0.3, 3.2, 32], "600 K": [0.031, 0.31, 3.2, 29], "900 K": [0.029, 0.29, 2.9, 25]}, "conductivity_over_relaxation_time_by_axis_1e18_per_ohm_m_s": {"a": {"300 K": [0.021, 0.22, 2.5, 31], "600 K": [0.026, 0.26, 2.7, 28], "900 K": [0.027, 0.27, 2.7, 26]}, "c": {"300 K": [0.047, 0.47, 4.5, 34], "600 K": [0.041, 0.41, 4.0, 29], "900 K": [0.034, 0.33, 3.2, 24]}}, "fermi_level_above_the_conduction_band_bottom_eV": {"300 K": [-0.11, -0.05, 0.03, 0.21], "600 K": [-0.26, -0.14, -0.01, 0.19], "900 K": [-0.45, -0.27, -0.08, 0.15]}, "conductivity_mass_in_electron_masses": {"300 K": [0.94, 0.94, 0.89, 0.89], "600 K": [0.9, 0.9, 0.89, 0.98], "900 K": [0.97, 0.97, 0.98, 1.1]}, "seebeck_mass_in_electron_masses": {"300 K": [1.7, 1.7, 1.6, 1.9], "600 K": [1.7, 1.7, 1.7, 1.9], "900 K": [1.8, 1.8, 1.8, 2.0]}, "highest_power_factor_over_relaxation_time_1e10_W_per_m_K2_s": {"300 K": 10, "600 K": 33, "900 K": 55}, "doping_at_that_power_factor_per_cm3": {"300 K": 8e+20, "600 K": 9e+20, "900 K": 1e+21}, "seebeck_coefficient_at_that_power_factor_microvolt_per_K": {"300 K": -63, "600 K": -112, "900 K": -148}, "with_a_coefficient_of_at_least_100_microvolt_per_K": {"highest_power_factor_over_relaxation_time_1e10_W_per_m_K2_s": {"300 K": 9.7}, "doping_at_that_power_factor_per_cm3": {"300 K": 2e+20}, "seebeck_coefficient_at_that_power_factor_microvolt_per_K": {"300 K": -135}}, "gap_of_these_bands_eV": 2.35}, "structure": {"cell": {"a": 5.627, "c": 10.281}, "sites": [["Cu", "2a", 0, 0, 0], ["Al", "2b", 0, 0, 0.5], ["Si", "2c", 0, 0.5, 0.25], ["Se", "8g", 0.2443, 0.2537, 0.367]], "relaxed_in": "r²SCAN", "starting_structure": "a calculated one, made by putting other elements into a structure from the Materials Project or the Crystallography Open Database and relaxing it with the learned potential PET-OMat"}, "ground_state": {"method": "r²SCAN", "program": "dft", "energy_above_hull_meV_per_atom": 9, "magnetic_order": "none"}, "notes_on_the_results": {"notes": ["The bands have a gap of 2.35 eV, against a gap of 2.37 eV without spin–orbit coupling.", "Within 0.3 eV of their bottom, the conduction bands have minima at the zone-boundary point k = (0, 0, 1) (one valley), at a point near k = (0, 0, 0.11) (2 valleys, 0.03 eV higher), at the zone-boundary point k = (0.5, 0.5, 0) (2 valleys, 0.13 eV higher), at Γ (one valley, 0.17 eV higher) and further off at other points. Here k is in the reciprocal axes of the conventional cell. Valleys with a barrier of under 15 meV between them count as one.", "The highest power factor is sought among the dopings of 10¹⁷ to 10²¹ per cm³ that give the coefficient the carriers' own sign, and leave the Fermi level within 0.5 eV of the gap. At 900 K it is still rising at one of those limits. At 300 K its coefficient is under 100 μV/K in size, so the carriers' own conduction of heat would leave a poor thermoelectric."]}, "run_times": {"this_property": ["r²SCAN+SOC single point with band energies, 3 runs (7 atoms, 4×4×4 k-mesh): from 12 s (bands at 39 k-points) to 39 s (bands at 211 k-points) on 16 vCPUs (AMD EPYC), summing to 80 s.", "BoltzTraP2, band interpolation and Boltzmann transport (7 atoms, 18 bands, 385 irreducible k-points): 10 s on 4 vCPUs (Intel Xeon).", "BoltzTraP2, band interpolation and search for valleys (7 atoms, 18 bands, 385 irreducible k-points): 5 s on 4 vCPUs (Intel Xeon).", "Together these used 22 vCPU-minutes."]}}